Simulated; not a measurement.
{"formula": "AgH4Te", "space_group": "C2/m", "property": "refractive index and optical absorption", "method": {"name": "r²SCAN+rVV10 by independent particles, moved to HSE06's gap, without excitons, local fields, phonons or spin–orbit coupling", "program": "dft", "known_error": "In our tests on 54 crystals with direct gaps over 1.2 eV, it missed the refractive index measured below the gap by 3% on average, while Abbe numbers were about a quarter too high, and absorption near the edge was often only half the measured."}, "notes": ["Local fields would lower the index and the absorption most for light polarised perpendicular to its layers. In our tests on four layered semiconductors, that index less the one within the layers was 0.2 to 0.6 too high, so a large birefringence may be half the real one, and a small one many times too small or of the wrong sign. If p, d or f levels of Te form a band edge, spin–orbit coupling mixes them, which can brighten a weak or forbidden transition, though not one that parity forbids, and can shrink the spread between polarisations.", "The onsets share the error of HSE06's gap. In our tests on 80 compounds of Cu or Ag, HSE06 missed the measured gap by 0.35 eV on average, and was usually too narrow.", "Coordinates of k are in the reciprocal axes of the conventional cell.", "The remaining notes are on the crystal's structure and ground state.", "r²SCAN+rVV10 puts Cu's and Ag's filled d levels too high, so such a compound's gap is typically 0.6 to 1.1 eV too narrow, and can close."], "caution": "Some of these results are doubtful; see the notes after them.", "structure": {"cell": {"a": 11.56, "b": 4.782, "c": 8.001, "beta": 122.02}, "sites": [["Ag", "4i", 0.1746, 0, 0.4523], ["H", "4i", 0.1129, 0, 0.0189], ["H", "4i", 0.158, 0, 0.129], ["H", "4i", 0.2065, 0, 0.7889], ["H", "4i", 0.2699, 0, 0.8899], ["Te", "4i", 0.473, 0, 0.6493]], "relaxed_in": "r²SCAN+rVV10", "starting_structure": "a calculated one from the Alexandria database"}, "values": {"refractive_index_at_long_wavelengths": 2.3, "electronic_permittivity": 5.28, "refractive_index_at_589_nm": 2.4, "refractive_index_at_589_nm_by_polarisation": {"at 44° from c": 2.25, "at 12° from a": 2.51, "along b": 2.5}, "birefringence_at_long_wavelengths": 0.299, "birefringence_at_589_nm": 0.262, "abbe_number": null, "onset_of_direct_absorption_at_1_per_μm_eV": 1.25, "onset_above_band_gap_eV": 0.45, "onset_of_direct_absorption_at_10_per_μm_eV": 3.23, "direct_absorption_at_589_nm_per_μm": 7.2, "efficiency_of_an_ideal_solar_cell_0.5_μm_thick_by_direct_absorption_percent": 14.3}, "ground_state": {"method": "r²SCAN+rVV10", "program": "dft", "energy_above_hull_meV_per_atom": 68, "magnetic_order": "none"}, "notes_on_the_results": {"notes": ["Every transition is moved up by 0.57 eV, which makes the least direct gap 1.23 eV, as in HSE06. The band gap in HSE06 is 0.80 eV, and without phonons nothing is absorbed between the two.", "The transition across r²SCAN+rVV10's least direct gap, at a point near k = (0.88, 0, −0.13), is weak: its Kane energy 2|p|²/m is 0.19 eV, as a mean over polarisations. The first transition at that point whose mean Kane energy is 1 eV or more lies 1.42 eV higher.", "Some polarisation reaches 1 per μm at 1.23 eV, and at 2.45 eV all of them do, a spread of 1.22 eV. The first polarisation lies along b and the last at 15° from c, 90° apart. In between, the strongest absorption falls back to 0.94 per μm, at 1.85 eV.", "Up to 8 eV, the mean ε₂, smoothed by 0.1 eV, has peaks of 0.41 at 1.4 eV, 1.6 at 2.1 eV and 9.4 at 5.3 eV.", "Light of 589 nm lies above the direct gap, so the index there is the real part of a complex one, which we haven't tested and which can change fast with the wavelength. The mean index doesn't rise from 656 nm to 486, where it is 2.65 and 2.45, so it has no Abbe number.", "Sunlight (AM1.5G) offers 54.2 mA/cm² above the band gap of 0.80 eV, of which a film 500 nm thick on a mirror, with no reflection at its front, absorbs 30.7 by direct transitions. With only the radiative loss of a perfect absorber with that gap, a film's efficiency would be 14.3%. With so indirect a gap a real film also absorbs with a phonon's help, as silicon does, and could be far more efficient.", "Spin–orbit coupling, which is left out, narrows the least direct gap by 0.08 eV, and may move the onsets by as much.", "The remaining notes are on the crystal's structure and ground state.", "The crystal's relaxation began in space group P-1 with 12 atoms in the primitive cell, and ended within 0.03 Å of the higher symmetry of space group C2/m."]}, "run_times": {"this_property": ["HSE06 single point with band energies (12 atoms, 90 k-points, bands at 6 k-points): 17 s on 16 vCPUs (Intel Xeon).", "HSE06 single point (12 atoms, 90 k-points): 22 s on 16 vCPUs (Intel Xeon).", "r²SCAN+rVV10 single point with independent-particle optics (12 atoms, 192 k-points, 79 bands, k·p interpolation between the k-points): 45 s on 16 vCPUs (Intel Xeon).", "r²SCAN+rVV10 single point with independent-particle optics (12 atoms, 192 k-points, 1 k-point for the optics, 17 empty bands): 22 s on 16 vCPUs (Intel Xeon).", "Together these used 28 vCPU-minutes."]}}